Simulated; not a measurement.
{"material": "Ta₃B₄ on AlGaSb₂(110)", "family": "metallic compounds on III–V and II–VI semiconductors", "design": {"semiconductor": "AlGaSb2", "face": "(110)", "contact": "Ta3B4"}, "name": "Ta₃B₄ on AlGaSb₂(110)", "semiconductor": "AlGaSb2", "semiconductor_face": "(110)", "contact": "Ta3B4", "contact_structure": "relaxed from COD 1511517", "contact_space_group": "Immm", "spin": "none, so any magnetic order is left out", "terminating_element": null, "segregated_element": null, "method": "Periodic cells of alternating semiconductor and contact, each with two interfaces and its own orientation of the contact, which takes the strain. The learned potential PET-MAD chose each cell's endings and arrangement. Our DFT code then relaxed all but the semiconductor's middle in r²SCAN (PAW, 480 eV). A barrier joins r²SCAN's Fermi level to the bulk's HSE06 band edges through the electrostatic potential in that middle, with spin–orbit coupling in the valence edge. It and the interface energy are means of the cell's two interfaces. The interface energy is against the bulk semiconductor and the strained contact, whose strain energy is the learned potential's, at the chemical potentials given, which are in the middle of any range that is left free, and against the pure element for any added atoms. That with no reservoir has each cell at the potentials that favour it least, of those that the two crystals allow with the difference between the two mixed elements held as given. A relaxation has settled once its forces are under 0.12 eV/Å and the next step promises under 0.03 eV, or once they are under 0.35 eV/Å and two steps have gained under 0.03 eV.", "check_against_measurements": {"summary": "This method failed its comparison with measurements on such contacts. Against 47 published barriers of cleanly laid contacts on III–V crystals, nearly all pure metals and two on an antimony-covered face, it was 0.30 eV off (root mean square), and 0.19 eV too low on average. The difference between two contacts on one crystal was 0.22 eV off, which is worse than the 0.17 eV of predicting none, though the difference between two semiconductors under one metal did beat that. These compounds, the ordered alloys and interface energies are unchecked. So these values are this method's, and aren't known to be a real contact's.", "properties": {}}, "notes": ["with one cell, the barrier is that of the arrangement found, and another search could give a different one", "every interface is clean and at 0 K; the search lets the outer 3 to 4 Å of each crystal mix, which for a reactive metal can take up most or all of the contact, as that may be only 11 Å thick", "the search is short and can miss the lowest arrangement, and the barriers have no image lowering or band bending", "the k-mesh is shifted to leave out the zone's centre, so states at a band's very edge aren't sampled; a negative barrier means that the Fermi level lies in the band, and its size is rough", "VASP supplied the band edges' small steps from the k-mesh to the true extrema, and the spin–orbit shift", "the two mixed elements' chemical potentials differ as the energies of formation of AlSb and GaSb do, or as nearly as the contact allows", "AlGaSb₂ is an ordered crystal, which stands for the alloy with equal parts", "a parent compound's calculated gap is 0.2 to 0.4 eV too narrow, so this crystal's is probably narrower than the real alloy's"], "electron_barrier_eV": 0.26, "hole_barrier_eV": 0.58, "hse06_band_gap_eV": 0.85, "interface_energy_J_per_m2": 1.38, "interface_energy_with_no_reservoir_J_per_m2": 2.19, "values_are": "means over the cells", "cells_without_a_result": 0, "barrier_standard_error_eV": 0.14, "barrier_standard_error_is": "from the 0.14 eV by which such a contact's cells usually scatter", "chemical_potentials_against_the_elements_eV": {"Al": -0.3, "Ga": -0.23, "Sb": -0.23, "Ta": -0.96, "B": -0.72}, "cells": [{"contact_face": "(001)", "contact_strains_percent": [-0.5, -1.8], "area_angstrom2": 80.4, "formula": "Al24B64Ga18Sb40Ta56", "electron_barrier_eV": 0.26, "hole_barrier_eV": 0.58, "interface_energy_J_per_m2": 1.38, "rough_electron_barriers_at_the_semiconductors_upper_and_lower_faces_from_the_field_in_its_middle_eV": [0.17, 0.36], "k_mesh": [4, 2, 1], "largest_force_eV_per_angstrom": 0.062, "relaxation_settled": true, "thickest_mixed_layer_angstrom": 0.0, "contact_atoms": 120, "contact_atoms_over_3.6_angstrom_from_the_semiconductors": 88, "structure_from_the_learned_potential": {"lattice_angstrom": [[0.0, 6.152, 0.0], [-13.075, 0.0, 0.0], [2.626, -0.067, 44.521]], "species": ["Ta", "Ta", "Ta", "Ta", "Ta", "Ta", "Ta", "Ta", "B", "B", "B", "B", "B", "B", "B", "B", "B", "B", "B", "B", "B", "B", "B", "B", "Ta", "Ta", "Ta", "Ta", "Ta", "Ta", "Ta", "Ta", "Al", "Al", "Al", "Al", "Al", "Sb", "Sb", "Sb", "Ga", "Sb", "Sb", "Sb", "Ga", "Ga", "Sb", "Al", "Al", "Sb", "Al", "Sb", "Sb", "Sb", "Ga", "Sb", "Ga", "Ga", "Sb", "Al", "Sb", "Al", "Sb", "Al", "Ga", "Sb", "Ga", "Sb", "Ga", "Sb", "Sb", "Al", "Sb", "Al", "Sb", "Al", "Ga", "Sb", "Ga", "Sb", "Ga", "Sb", "Sb", "Al", "Sb", "Al", "Sb", "Al", "Ga", "Sb", "Ga", "Sb", "Ga", "Sb", "Sb", "Sb", "Al", "Al", "Sb", "Al", "Ga", "Ga", "Ga", "Sb", "Sb", "Sb", "Sb", "Sb", "Sb", "Sb", "Al", "Al", "Al", "Al", "Ta", "Ta", "Ta", "Ta", "Ta", "Ta", "Ta", "Ta", "B", "B", "B", "B", "B", "B", "B", "B", "B", "B", "B", "B", "B", "B", "B", "B", "Ta", "Ta", "Ta", "Ta", "Ta", "Ta", "Ta", "Ta", "Ta", "Ta", "Ta", "Ta", "Ta", "Ta", "Ta", "Ta", "B", "B", "B", "B", "B", "B", "B", "B", "B", "B", "B", "B", "B", "B", "B", "B", "Ta", "Ta", "Ta", "Ta", "Ta", "Ta", "Ta", "Ta", "B", "B", "B", "B", "B", "B", "B", "B", "B", "B", "B", "B", "B", "B", "B", "B", "Ta", "Ta", "Ta", "Ta", "Ta", "Ta", "Ta", "Ta"], "cartesian_positions_angstrom": [[-2.04, 5.082, -18.925], [-5.317, 5.078, -18.911], [-11.839, 5.08, -18.899], [-5.318, 2.001, -18.901], [-2.033, 2.004, -18.901], [-8.583, 5.076, -18.887], [-8.585, 2.0, -18.864], [-11.842, 2.002, -18.862], [-3.678, 3.542, -18.162], [-3.678, 0.464, -18.159], [-0.4, 3.541, -18.137], [-0.402, 0.466, -18.133], [-6.944, 0.46, -18.109], [-6.944, 3.538, -18.108], [-10.217, 3.537, -18.082], [-10.215, 0.462, -18.078], [-0.409, 5.08, -17.218], [-6.937, 5.073, -17.186], [-3.681, 5.081, -17.184], [-10.219, 5.075, -17.169], [-3.67, 2.002, -17.174], [-6.936, 2.0, -17.122], [-0.409, 2.004, -17.123], [-10.22, 1.999, -17.087], [-2.054, 3.577, -16.381], [-2.054, 0.441, -16.369], [-5.273, 3.536, -16.348], [-5.288, 0.461, -16.348], [-8.571, 3.546, -16.297], [-8.561, 0.444, -16.295], [-11.877, 0.432, -16.283], [-11.88, 3.572, -16.283], [-3.582, 2.012, -14.671], [-0.55, 2.005, -14.667], [-10.246, 2.003, -14.607], [-6.874, 1.996, -14.605], [-3.714, 5.09, -14.506], [-6.798, 5.027, -14.359], [-0.518, 5.082, -14.334], [-10.117, 5.071, -14.314], [-4.25, 6.001, -12.157], [-2.207, 1.741, -12.099], [-6.495, 1.468, -11.974], [-10.877, 1.604, -11.96], [-0.073, 0.134, -11.869], [-8.758, 0.018, -11.794], [-4.346, 4.654, -9.83], [-6.479, 3.065, -9.834], [-2.201, 3.118, -9.817], [-0.022, 4.644, -9.788], [-10.919, 3.117, -9.78], [-8.695, 4.543, -9.741], [-2.182, 1.553, -7.648], [-6.522, 1.546, -7.638], [-4.355, 6.158, -7.627], [-10.902, 1.538, -7.632], [-8.704, 6.17, -7.613], [-0.013, 6.172, -7.605], [-8.716, 4.62, -5.448], [-10.896, 3.076, -5.448], [-4.358, 4.62, -5.448], [-6.537, 3.076, -5.448], [0.0, 4.62, -5.448], [-2.179, 3.076, -5.448], [-8.716, 0.0, -3.269], [-10.896, 1.532, -3.269], [-4.358, 0.0, -3.269], [-6.537, 1.532, -3.269], [0.0, 0.0, -3.269], [-2.179, 1.532, -3.269], [-8.716, 4.62, -1.09], [-10.896, 3.076, -1.09], [-4.358, 4.62, -1.09], [-6.537, 3.076, -1.09], [0.0, 4.62, -1.09], [-2.179, 3.076, -1.09], [-8.716, 0.0, 1.09], [-10.896, 1.532, 1.09], [-4.358, 0.0, 1.09], [-6.537, 1.532, 1.09], [0.0, 0.0, 1.09], [-2.179, 1.532, 1.09], [-8.716, 4.62, 3.269], [-10.896, 3.076, 3.269], [-4.358, 4.62, 3.269], [-6.537, 3.076, 3.269], [0.0, 4.62, 3.269], [-2.179, 3.076, 3.269], [-8.716, 0.0, 5.448], [-10.896, 1.532, 5.448], [-4.358, 0.0, 5.448], [-6.537, 1.532, 5.448], [0.0, 0.0, 5.448], [-2.179, 1.532, 5.448], [-8.72, 4.556, 7.589], [0.001, 4.557, 7.59], [-6.521, 3.096, 7.608], [-2.197, 3.093, 7.609], [-4.357, 4.65, 7.653], [-10.897, 3.03, 7.644], [-8.635, 6.154, 9.672], [-0.084, 0.013, 9.668], [-4.354, 0.15, 9.748], [-10.894, 1.47, 9.824], [-6.57, 1.668, 9.859], [-2.145, 1.683, 9.872], [-7.659, 5.022, 12.168], [-0.976, 5.021, 12.168], [-4.319, 5.005, 12.192], [-10.852, 4.969, 12.198], [-7.492, 1.948, 12.492], [-10.856, 1.938, 12.494], [-1.145, 1.945, 12.499], [-4.308, 1.929, 12.603], [-9.2, 3.484, 14.173], [-9.211, 0.385, 14.174], [-12.516, 3.483, 14.175], [-12.502, 0.385, 14.174], [-5.948, 0.359, 14.19], [-2.688, 0.357, 14.194], [-5.945, 3.51, 14.206], [-2.69, 3.512, 14.211], [-10.857, 1.937, 14.975], [-4.318, 1.935, 14.979], [-7.58, 1.933, 14.99], [-1.057, 1.933, 14.993], [-10.856, 5.01, 15.042], [-7.588, 5.01, 15.074], [-1.049, 5.01, 15.078], [-4.319, 5.012, 15.092], [-10.856, 3.473, 15.959], [-10.856, 0.396, 15.962], [-7.59, 0.398, 15.99], [-1.047, 0.398, 15.994], [-7.59, 3.471, 15.994], [-1.048, 3.471, 15.999], [-4.32, 0.399, 16.002], [-4.32, 3.472, 16.005], [-9.225, 1.934, 16.739], [-12.488, 1.934, 16.74], [-5.954, 1.934, 16.742], [-2.686, 1.934, 16.743], [-9.229, 5.011, 16.763], [-12.483, 5.011, 16.765], [-5.958, 5.013, 16.783], [-2.683, 5.013, 16.785], [-7.589, 0.4, 18.6], [-4.32, 0.4, 18.603], [-1.048, 0.4, 18.6], [-10.854, 0.4, 18.597], [-7.589, 3.472, 18.599], [-4.32, 3.471, 18.601], [-1.048, 3.472, 18.599], [-10.854, 3.472, 18.596], [-5.956, 1.935, 19.326], [-2.685, 1.935, 19.324], [-12.488, 1.935, 19.321], [-9.221, 1.935, 19.323], [-5.956, 5.011, 19.33], [-2.685, 5.011, 19.328], [-12.488, 5.011, 19.324], [-9.221, 5.011, 19.326], [-5.956, 0.397, 20.296], [-2.685, 0.397, 20.294], [-12.488, 0.397, 20.292], [-9.221, 0.397, 20.294], [-5.955, 3.471, 20.296], [-2.685, 3.471, 20.294], [-12.488, 3.471, 20.291], [-9.221, 3.471, 20.293], [-4.321, 5.01, 21.195], [-1.048, 5.01, 21.19], [-10.852, 5.01, 21.191], [-7.587, 5.01, 21.196], [-4.321, 1.934, 21.196], [-1.048, 1.935, 21.191], [-10.852, 1.935, 21.191], [-7.587, 1.934, 21.196], [-5.956, 0.397, 22.097], [-2.687, 0.397, 22.091], [-12.488, 0.397, 22.089], [-9.219, 0.397, 22.095], [-5.956, 3.471, 22.097], [-2.687, 3.472, 22.091], [-12.488, 3.472, 22.089], [-9.219, 3.471, 22.095], [-5.956, 5.01, 23.066], [-2.687, 5.01, 23.059], [-12.488, 5.01, 23.056], [-9.219, 5.01, 23.064], [-5.956, 1.934, 23.069], [-2.687, 1.934, 23.061], [-12.488, 1.935, 23.059], [-9.219, 1.934, 23.068], [-4.323, 0.397, 23.787], [-1.051, 0.398, 23.777], [-10.852, 0.399, 23.783], [-7.587, 0.398, 23.794], [-4.323, 3.47, 23.788], [-1.051, 3.471, 23.778], [-10.852, 3.471, 23.785], [-7.588, 3.47, 23.795]]}, "structure_relaxed_in_r2scan": {"lattice_angstrom": [[0.0, 6.152, 0.0], [-13.075, 0.0, 0.0], [2.649, -0.066, 44.507]], "species": ["Ta", "Ta", "Ta", "Ta", "Ta", "Ta", "Ta", "Ta", "B", "B", "B", "B", "B", "B", "B", "B", "B", "B", "B", "B", "B", "B", "B", "B", "Ta", "Ta", "Ta", "Ta", "Ta", "Ta", "Ta", "Ta", "Al", "Al", "Al", "Al", "Al", "Sb", "Sb", "Sb", "Ga", "Sb", "Sb", "Sb", "Ga", "Ga", "Sb", "Al", "Al", "Sb", "Al", "Sb", "Sb", "Sb", "Ga", "Sb", "Ga", "Ga", "Sb", "Al", "Sb", "Al", "Sb", "Al", "Ga", "Sb", "Ga", "Sb", "Ga", "Sb", "Sb", "Al", "Sb", "Al", "Sb", "Al", "Ga", "Sb", "Ga", "Sb", "Ga", "Sb", "Sb", "Al", "Sb", "Al", "Sb", "Al", "Ga", "Sb", "Ga", "Sb", "Ga", "Sb", "Sb", "Sb", "Al", "Al", "Sb", "Al", "Ga", "Ga", "Ga", "Sb", "Sb", "Sb", "Sb", "Sb", "Sb", "Sb", "Al", "Al", "Al", "Al", "Ta", "Ta", "Ta", "Ta", "Ta", "Ta", "Ta", "Ta", "B", "B", "B", "B", "B", "B", "B", "B", "B", "B", "B", "B", "B", "B", "B", "B", "Ta", "Ta", "Ta", "Ta", "Ta", "Ta", "Ta", "Ta", "Ta", "Ta", "Ta", "Ta", "Ta", "Ta", "Ta", "Ta", "B", "B", "B", "B", "B", "B", "B", "B", "B", "B", "B", "B", "B", "B", "B", "B", "Ta", "Ta", "Ta", "Ta", "Ta", "Ta", "Ta", "Ta", "B", "B", "B", "B", "B", "B", "B", "B", "B", "B", "B", "B", "B", "B", "B", "B", "Ta", "Ta", "Ta", "Ta", "Ta", "Ta", "Ta", "Ta"], "cartesian_positions_angstrom": [[-2.061, 5.066, -18.92], [-5.346, 5.064, -18.912], [-11.852, 5.063, -18.884], [-5.35, 1.984, -18.893], [-2.048, 1.988, -18.898], [-8.614, 5.059, -18.885], [-8.612, 1.983, -18.843], [-11.853, 1.984, -18.847], [-3.702, 3.525, -18.16], [-3.703, 0.451, -18.157], [-0.424, 3.524, -18.133], [-0.424, 0.453, -18.135], [-6.973, 0.447, -18.112], [-6.97, 3.52, -18.111], [-10.234, 3.52, -18.046], [-10.231, 0.446, -18.045], [-0.435, 5.062, -17.223], [-6.968, 5.058, -17.201], [-3.706, 5.067, -17.204], [-10.246, 5.058, -17.152], [-3.694, 1.988, -17.176], [-6.963, 1.986, -17.135], [-0.427, 1.986, -17.138], [-10.242, 1.98, -17.072], [-2.087, 3.57, -16.381], [-2.081, 0.421, -16.375], [-5.299, 3.524, -16.353], [-5.315, 0.436, -16.346], [-8.571, 3.547, -16.273], [-8.565, 0.411, -16.269], [-11.91, 0.409, -16.266], [-11.916, 3.559, -16.281], [-3.622, 1.989, -14.686], [-0.604, 2.007, -14.64], [-10.235, 2.015, -14.58], [-6.87, 1.999, -14.581], [-3.742, 5.071, -14.523], [-6.766, 4.936, -14.254], [-0.533, 5.079, -14.328], [-10.092, 5.073, -14.209], [-4.224, 5.982, -12.18], [-2.13, 1.771, -12.155], [-6.447, 1.49, -11.967], [-10.846, 1.616, -11.954], [-0.016, 0.113, -11.856], [-8.704, 0.031, -11.825], [-4.318, 4.679, -9.828], [-6.462, 3.091, -9.84], [-2.172, 3.121, -9.829], [0.006, 4.65, -9.762], [-10.885, 3.125, -9.775], [-8.673, 4.57, -9.756], [-2.174, 1.553, -7.649], [-6.508, 1.551, -7.643], [-4.343, 6.158, -7.624], [-10.885, 1.536, -7.628], [-8.687, 6.169, -7.622], [0.0, 6.186, -7.596], [-8.716, 4.62, -5.448], [-10.896, 3.076, -5.448], [-4.358, 4.62, -5.448], [-6.537, 3.076, -5.448], [0.0, 4.62, -5.448], [-2.179, 3.076, -5.448], [-8.716, 0.0, -3.269], [-10.896, 1.532, -3.269], [-4.358, 0.0, -3.269], [-6.537, 1.532, -3.269], [0.0, 0.0, -3.269], [-2.179, 1.532, -3.269], [-8.716, 4.62, -1.09], [-10.896, 3.076, -1.09], [-4.358, 4.62, -1.09], [-6.537, 3.076, -1.09], [0.0, 4.62, -1.09], [-2.179, 3.076, -1.09], [-8.716, 0.0, 1.09], [-10.896, 1.532, 1.09], [-4.358, 0.0, 1.09], [-6.537, 1.532, 1.09], [0.0, 0.0, 1.09], [-2.179, 1.532, 1.09], [-8.716, 4.62, 3.269], [-10.896, 3.076, 3.269], [-4.358, 4.62, 3.269], [-6.537, 3.076, 3.269], [0.0, 4.62, 3.269], [-2.179, 3.076, 3.269], [-8.716, 0.0, 5.448], [-10.896, 1.532, 5.448], [-4.358, 0.0, 5.448], [-6.537, 1.532, 5.448], [0.0, 0.0, 5.448], [-2.179, 1.532, 5.448], [-8.723, 4.598, 7.588], [0.004, 4.601, 7.59], [-6.531, 3.114, 7.619], [-2.185, 3.112, 7.622], [-4.357, 4.68, 7.662], [-10.896, 3.084, 7.611], [-8.716, 6.184, 9.681], [-0.006, 0.044, 9.678], [-4.363, 0.169, 9.781], [-10.895, 1.577, 9.792], [-6.615, 1.677, 9.862], [-2.11, 1.69, 9.881], [-7.708, 5.031, 12.084], [-0.93, 5.033, 12.094], [-4.32, 5.03, 12.222], [-10.855, 4.914, 12.073], [-7.508, 1.965, 12.48], [-10.86, 1.948, 12.469], [-1.139, 1.962, 12.491], [-4.303, 1.925, 12.656], [-9.196, 3.476, 14.151], [-9.208, 0.36, 14.162], [-12.522, 3.474, 14.159], [-12.508, 0.358, 14.168], [-5.949, 0.328, 14.209], [-2.682, 0.324, 14.219], [-5.934, 3.484, 14.239], [-2.696, 3.488, 14.248], [-10.855, 1.921, 14.971], [-4.318, 1.896, 15.037], [-7.576, 1.91, 15.006], [-1.061, 1.908, 15.019], [-10.855, 4.993, 15.041], [-7.585, 4.988, 15.073], [-1.051, 4.987, 15.084], [-4.318, 4.984, 15.11], [-10.856, 3.454, 15.939], [-10.856, 0.38, 15.948], [-7.593, 0.378, 15.988], [-1.043, 0.378, 16.002], [-7.591, 3.449, 15.986], [-1.045, 3.449, 15.999], [-4.319, 0.376, 16.03], [-4.318, 3.446, 16.024], [-9.227, 1.916, 16.722], [-12.481, 1.915, 16.728], [-5.961, 1.909, 16.758], [-2.679, 1.909, 16.763], [-9.229, 4.993, 16.761], [-12.477, 4.993, 16.767], [-5.967, 4.992, 16.786], [-2.675, 4.992, 16.792], [-7.59, 0.378, 18.601], [-4.322, 0.376, 18.611], [-1.045, 0.378, 18.602], [-10.853, 0.38, 18.591], [-7.59, 3.451, 18.599], [-4.322, 3.449, 18.605], [-1.044, 3.451, 18.601], [-10.853, 3.453, 18.592], [-5.957, 1.915, 19.324], [-2.684, 1.915, 19.323], [-12.485, 1.916, 19.316], [-9.221, 1.916, 19.315], [-5.958, 4.99, 19.323], [-2.683, 4.991, 19.321], [-12.484, 4.993, 19.315], [-9.222, 4.993, 19.315], [-5.957, 0.379, 20.299], [-2.682, 0.379, 20.299], [-12.486, 0.381, 20.293], [-9.223, 0.38, 20.294], [-5.956, 3.454, 20.298], [-2.683, 3.454, 20.298], [-12.486, 3.454, 20.291], [-9.222, 3.454, 20.292], [-4.323, 4.994, 21.198], [-1.046, 4.995, 21.191], [-10.851, 4.995, 21.191], [-7.589, 4.994, 21.194], [-4.323, 1.917, 21.197], [-1.046, 1.918, 21.19], [-10.853, 1.918, 21.189], [-7.589, 1.917, 21.195], [-5.958, 0.38, 22.092], [-2.688, 0.381, 22.087], [-12.485, 0.381, 22.084], [-9.218, 0.381, 22.089], [-5.958, 3.455, 22.093], [-2.688, 3.455, 22.087], [-12.485, 3.456, 22.084], [-9.217, 3.455, 22.088], [-5.958, 4.994, 23.071], [-2.687, 4.995, 23.064], [-12.484, 4.995, 23.062], [-9.216, 4.994, 23.069], [-5.957, 1.918, 23.069], [-2.686, 1.918, 23.063], [-12.485, 1.918, 23.058], [-9.218, 1.917, 23.069], [-4.326, 0.381, 23.789], [-1.047, 0.383, 23.776], [-10.847, 0.382, 23.783], [-7.588, 0.381, 23.792], [-4.326, 3.455, 23.787], [-1.048, 3.454, 23.776], [-10.846, 3.454, 23.783], [-7.589, 3.453, 23.794]]}}], "notes_on_the_results": {"notes": ["the search could add or remove atoms at the chemical potentials given, as if from a reservoir, and the interface energy includes what that gained; had the two crystals been their only source, with pure elements left over or the alloy's proportions shifted, the same cells would give 2.19 J/m², or less if those elements reacted in turn"]}, "run_times": ["structure search with the learned potential PET-MAD, 2 runs (202 atoms): 1,238 to 1,311 s each on 16 vCPUs (AMD EPYC).", "r²SCAN relaxation in our DFT code (202 atoms): 732 s on 16 vCPUs (Intel Xeon).", "r²SCAN single point in our DFT code (202 atoms): 948 s on 16 vCPUs (AMD EPYC)."]}